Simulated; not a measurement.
{"material": "amorphous Ti₀.₆Sc₀.₄O₁.₃₁N₀.₃₃ on Si", "family": "amorphous insulators on silicon, germanium and other cubic channels", "design": {"channel": "Si", "host": "Ti", "guest": "Sc", "share": 0.4, "nitrogen": 0.2}, "what": "one periodic stack of amorphous Ti₀.₆Sc₀.₄O₁.₃₁N₀.₃₃ and Si(001), with two interfaces", "formula": "Sc18Ti27N18O70Si88", "method": "A stack is periodic, with two abrupt interfaces on Si(001), and has no native oxide, interlayer, hydrogen or fixed charge. The insulator has just enough extra anions to take the electrons of the faces' cut bonds. The insulator was melted and quenched between the faces by the learned potential PET-MAD, with every mass set to 25 u, under restraints that keep the channel whole, its back bonds free of anions, the anions apart and the film unpolarised. Then r²SCAN relaxed it for up to about eight steps at one k-point, with the channel's inner planes held, and lined up the two sides by the potentials at their atoms. The insulator's edges are medians over 6 cells of the glass alone, which PET-MAD quenched and r²SCAN relaxed. They are from PBE0 with 1/ε∞ of exact exchange, in one snapshot of PET-MAD's zero-point and 300 K vibrations. The channel's edges are HSE06's at r²SCAN's lattice, with the valence edge raised as spin–orbit coupling raises r²SCAN's. The code is our DFT code, but for the channel's lattice and spin–orbit shift and the glass's ε∞, which are VASP's.", "check_against_measurements": {"summary": "This method failed its check, against internal photoemission from one group on 12 channels and photoemission from seven groups on silicon. Between channels, a change in the insulator's conduction edge over the channel's valence edge was 0.68 eV off (root mean square), where 0.5 was allowed and predicting no change gives 0.70. A change of insulator was 0.69 eV off for electrons, against 0.64, and 0.87 for holes, against 0.92. Without silica, both were about twice as far off as predicting no change. Against internal photoemission, the conduction edges of insulators other than silica lay 0.5 eV too low on silicon, on average, and 0.5 eV too high on germanium. Barriers for holes were 0.7 eV too high on average, and Al₂O₃'s and HfO₂'s on silicon 0.9 to 2.3 eV too high. Nine of the alloy channels weren't compared, SiGe among them. The channel's gap, which the barrier for electrons subtracts, is unchecked, as are the density, the permittivity and the bonds.", "properties": {}}, "caveats": ["The potential feels no long-range field, and it sets where the ions near the interface end up, and so the interface's dipole. Melting eight pairs again in r²SCAN moved their mean barriers by up to 0.7 eV, and the standard errors leave that out.", "A stack has a gap if r²SCAN gives it over 0.3 eV at its one k-point. The others are averaged in, and the mean is unsound if they are the majority.", "By our own rule, a cell is partly crystallised if its cations' strongest Bragg peak is over half a perfect crystal's. Glassy ones have 0.15 to 0.4 of it, and some lie between.", "The hybrid's gaps of these glasses can miss those of real films by about 2 eV either way. Silica's is 9.9 eV against a measured 8.9 (Afanas'ev and Stesmans, 2000)."], "against_photoemission": "This very pair wasn't compared. In the check's TiO₂ on Si, the barrier for holes is 1.13 eV above one group's measured value. Nitrogen moves the valence edge, and this design may miss by another amount.", "this_stack": {"electron_barrier_ev": 0.42, "hole_barrier_ev": 2.256, "r2scan_gap_at_one_k_point_ev": 0.756}, "mean_of_all_stacks": {"electron_barrier_ev": 0.065, "hole_barrier_ev": 2.613, "percent_with_a_gap": 50.0}, "partly_crystallised": false, "strongest_bragg_peak_of_the_cations": 0.211, "mean_atom_of_the_channel_faces": {"bonds_to_insulator_anions": 2.0, "bonds_to_insulator_cations": 0.0, "bonds_along_the_face": 0.0, "share_with_under_four_bonds": 0.0}, "largest_force_left_ev_angstrom": 0.054, "quench_ps": 13.8, "structure_from_learned_potential": {"lattice_angstrom": [[10.88, 0.0, 0.0], [0.0, 10.88, 0.0], [0.0, 0.0, 29.693]], "sites_fractional": [["Si", 0.9726, 0.9655, 0.4643], ["Si", 0.2721, 0.255, 0.4539], ["Si", 0.9767, 0.4746, 0.4541], ["Si", 0.2697, 0.7627, 0.4583], ["Si", 0.4725, 0.9721, 0.4593], ["Si", 0.7615, 0.2726, 0.4588], ["Si", 0.4774, 0.4693, 0.4637], ["Si", 0.7611, 0.758, 0.4592], ["Si", 0.1231, 0.3656, 0.4118], ["Si", 0.3789, 0.1162, 0.4097], ["Si", 0.1229, 0.8724, 0.4153], ["Si", 0.3779, 0.6177, 0.4149], ["Si", 0.6216, 0.3774, 0.4127], ["Si", 0.872, 0.1196, 0.4179], ["Si", 0.621, 0.8694, 0.4144], ["Si", 0.8696, 0.6212, 0.4117], ["Si", 0.9951, 0.2419, 0.3677], ["Si", 0.2445, 0.9967, 0.3667], ["Si", 0.0001, 0.748, 0.3675], ["Si", 0.2479, 0.499, 0.3677], ["Si", 0.5024, 0.2478, 0.3662], ["Si", 0.7464, 0.999, 0.3689], ["Si", 0.4984, 0.745, 0.3675], ["Si", 0.7458, 0.4986, 0.3659], ["Si", 0.125, 0.125, 0.3206], ["Si", 0.375, 0.375, 0.3206], ["Si", 0.125, 0.625, 0.3206], ["Si", 0.375, 0.875, 0.3206], ["Si", 0.625, 0.125, 0.3206], ["Si", 0.875, 0.375, 0.3206], ["Si", 0.625, 0.625, 0.3206], ["Si", 0.875, 0.875, 0.3206], ["Si", 0.0, 0.0, 0.2748], ["Si", 0.25, 0.25, 0.2748], ["Si", 0.0, 0.5, 0.2748], ["Si", 0.25, 0.75, 0.2748], ["Si", 0.5, 0.0, 0.2748], ["Si", 0.75, 0.25, 0.2748], ["Si", 0.5, 0.5, 0.2748], ["Si", 0.75, 0.75, 0.2748], ["Si", 0.125, 0.375, 0.229], ["Si", 0.375, 0.125, 0.229], ["Si", 0.125, 0.875, 0.229], ["Si", 0.375, 0.625, 0.229], ["Si", 0.625, 0.375, 0.229], ["Si", 0.875, 0.125, 0.229], ["Si", 0.625, 0.875, 0.229], ["Si", 0.875, 0.625, 0.229], ["Si", 0.0, 0.25, 0.1832], ["Si", 0.25, 0.0, 0.1832], ["Si", 0.0, 0.75, 0.1832], ["Si", 0.25, 0.5, 0.1832], ["Si", 0.5, 0.25, 0.1832], ["Si", 0.75, 0.0, 0.1832], ["Si", 0.5, 0.75, 0.1832], ["Si", 0.75, 0.5, 0.1832], ["Si", 0.125, 0.125, 0.1374], ["Si", 0.375, 0.375, 0.1374], ["Si", 0.125, 0.625, 0.1374], ["Si", 0.375, 0.875, 0.1374], ["Si", 0.625, 0.125, 0.1374], ["Si", 0.875, 0.375, 0.1374], ["Si", 0.625, 0.625, 0.1374], ["Si", 0.875, 0.875, 0.1374], ["Si", 0.998, 0.0032, 0.0936], ["Si", 0.2482, 0.2514, 0.0886], ["Si", 0.0034, 0.4983, 0.0883], ["Si", 0.2512, 0.749, 0.0879], ["Si", 0.4973, 0.0019, 0.0913], ["Si", 0.7477, 0.2544, 0.0894], ["Si", 0.4945, 0.5052, 0.0887], ["Si", 0.7599, 0.7435, 0.0948], ["Si", 0.1271, 0.3781, 0.0381], ["Si", 0.3707, 0.1203, 0.042], ["Si", 0.1125, 0.8751, 0.0474], ["Si", 0.3751, 0.6285, 0.0358], ["Si", 0.6204, 0.3807, 0.0424], ["Si", 0.8852, 0.1338, 0.0463], ["Si", 0.6417, 0.8778, 0.0546], ["Si", 0.8832, 0.6327, 0.0442], ["Si", 0.0142, 0.2335, 0.9918], ["Si", 0.2096, 0.0158, 0.0008], ["Si", 0.9848, 0.7734, 0.9922], ["Si", 0.2687, 0.4738, 0.9854], ["Si", 0.4796, 0.2637, 0.9971], ["Si", 0.782, 0.9818, 0.0077], ["Si", 0.5447, 0.7517, 0.0037], ["Si", 0.733, 0.534, 0.0016], ["Ti", 0.8862, 0.2792, 0.7205], ["O", 0.2306, 0.1741, 0.4977], ["O", 0.7021, 0.3894, 0.8851], ["N", 0.534, 0.8599, 0.961], ["Ti", 0.482, 0.7613, 0.6273], ["Sc", 0.3214, 0.0815, 0.852], ["Sc", 0.6567, 0.7657, 0.9111], ["O", 0.4173, 0.2342, 0.5575], ["O", 0.7668, 0.3054, 0.673], ["Ti", 0.122, 0.6207, 0.5481], ["N", 0.024, 0.3292, 0.7598], ["N", 0.7909, 0.4991, 0.7983], ["N", 0.4892, 0.6641, 0.5781], ["O", 0.0696, 0.7744, 0.5716], ["O", 0.5826, 0.52, 0.7308], ["O", 0.8672, 0.8602, 0.4705], ["O", 0.1244, 0.29, 0.5644], ["Sc", 0.5295, 0.2914, 0.8884], ["Ti", 0.5676, 0.1653, 0.5406], ["Ti", 0.8586, 0.3929, 0.91], ["N", 0.4582, 0.9253, 0.8193], ["O", 0.7732, 0.6301, 0.5972], ["O", 0.0578, 0.5656, 0.8109], ["O", 0.946, 0.0031, 0.6177], ["O", 0.0149, 0.9513, 0.7439], ["O", 0.4976, 0.72, 0.8821], ["O", 0.9567, 0.2701, 0.942], ["O", 0.1159, 0.1239, 0.9821], ["O", 0.247, 0.972, 0.6978], ["Sc", 0.3643, 0.8433, 0.9242], ["O", 0.4926, 0.3034, 0.7247], ["O", 0.4784, 0.6133, 0.7994], ["O", 0.8839, 0.7062, 0.7697], ["O", 0.0227, 0.1047, 0.8076], ["Ti", 0.6148, 0.0034, 0.8264], ["O", 0.0222, 0.5075, 0.5864], ["O", 0.952, 0.1421, 0.6917], ["O", 0.6194, 0.4516, 0.5949], ["O", 0.9465, 0.5146, 0.8795], ["O", 0.2051, 0.6978, 0.5009], ["Sc", 0.8213, 0.1594, 0.6314], ["O", 0.4593, 0.46, 0.8927], ["N", 0.7613, 0.228, 0.7569], ["N", 0.8202, 0.8402, 0.6946], ["O", 0.3557, 0.4093, 0.6408], ["Ti", 0.7355, 0.7307, 0.646], ["O", 0.4225, 0.013, 0.905], ["O", 0.2679, 0.562, 0.8442], ["O", 0.7127, 0.0529, 0.9675], ["O", 0.6547, 0.7422, 0.7528], ["Ti", 0.9494, 0.6947, 0.712], ["O", 0.6432, 0.6476, 0.978], ["O", 0.6859, 0.2313, 0.504], ["O", 0.2028, 0.0174, 0.5802], ["Sc", 0.7322, 0.3154, 0.8183], ["O", 0.2732, 0.0812, 0.7846], ["N", 0.834, 0.5844, 0.6911], ["N", 0.4511, 0.1193, 0.6708], ["O", 0.8768, 0.3672, 0.4777], ["Ti", 0.6294, 0.1819, 0.7197], ["O", 0.8521, 0.3072, 0.5905], ["O", 0.6488, 0.1159, 0.5927], ["Ti", 0.6321, 0.6075, 0.5509], ["N", 0.249, 0.8029, 0.8703], ["Ti", 0.2196, 0.6056, 0.783], ["Sc", 0.0855, 0.8973, 0.9014], ["Sc", 0.3945, 0.973, 0.7531], ["Sc", 0.4838, 0.6924, 0.7272], ["O", 0.2318, 0.9269, 0.9576], ["O", 0.3611, 0.2537, 0.8687], ["O", 0.5499, 0.3808, 0.8152], ["Sc", 0.2137, 0.7797, 0.7029], ["Ti", 0.249, 0.1759, 0.5595], ["N", 0.2977, 0.4779, 0.7524], ["Ti", 0.4693, 0.4414, 0.766], ["Ti", 0.3134, 0.0391, 0.6459], ["O", 0.8951, 0.2854, 0.853], ["N", 0.6428, 0.8558, 0.6203], ["O", 0.0458, 0.8089, 0.6715], ["O", 0.6582, 0.9366, 0.8857], ["O", 0.3562, 0.715, 0.671], ["O", 0.1642, 0.0706, 0.8844], ["N", 0.7026, 0.0551, 0.682], ["Ti", 0.6784, 0.9073, 0.7318], ["Sc", 0.9331, 0.9335, 0.8103], ["O", 0.2509, 0.5355, 0.5719], ["O", 0.981, 0.7807, 0.8482], ["Ti", 0.8841, 0.6348, 0.8299], ["Sc", 0.1691, 0.4095, 0.6164], ["Ti", 0.5731, 0.015, 0.9345], ["O", 0.7519, 0.9437, 0.7923], ["O", 0.0663, 0.4073, 0.6714], ["Sc", 0.1185, 0.6306, 0.8916], ["O", 0.572, 0.0606, 0.7597], ["N", 0.0481, 0.7407, 0.9423], ["Sc", 0.9679, 0.3742, 0.5465], ["O", 0.3672, 0.3641, 0.4688], ["O", 0.3693, 0.8694, 0.4737], ["Ti", 0.1426, 0.4061, 0.7246], ["O", 0.5908, 0.6654, 0.6656], ["O", 0.2578, 0.1987, 0.6284], ["N", 0.3061, 0.7605, 0.7666], ["N", 0.2182, 0.5005, 0.9321], ["Ti", 0.051, 0.9384, 0.573], ["O", 0.5183, 0.8796, 0.7089], ["O", 0.01, 0.9961, 0.5168], ["O", 0.5318, 0.2019, 0.9501], ["Ti", 0.0169, 0.3974, 0.8241], ["Ti", 0.2859, 0.4193, 0.8801], ["Ti", 0.581, 0.0079, 0.6378], ["O", 0.231, 0.2557, 0.7145], ["Sc", 0.5779, 0.5512, 0.8525], ["Ti", 0.9488, 0.9484, 0.6853], ["O", 0.6209, 0.1597, 0.8475], ["Ti", 0.0257, 0.1545, 0.8663], ["O", 0.1108, 0.6245, 0.7267], ["O", 0.3762, 0.3657, 0.9825], ["O", 0.7406, 0.6631, 0.8654], ["Ti", 0.3829, 0.7676, 0.8306], ["Ti", 0.7381, 0.5883, 0.7476], ["N", 0.535, 0.4994, 0.5142], ["O", 0.8676, 0.8736, 0.9839], ["Sc", 0.7749, 0.4547, 0.6276], ["O", 0.7074, 0.7001, 0.5046], ["O", 0.8076, 0.4718, 0.9604], ["O", 0.5207, 0.037, 0.5062], ["O", 0.9399, 0.0104, 0.878], ["Sc", 0.1208, 0.1196, 0.7503], ["O", 0.0308, 0.5216, 0.5024], ["N", 0.1353, 0.3281, 0.8558], ["Sc", 0.4375, 0.4726, 0.5796], ["O", 0.4166, 0.9306, 0.6174], ["Ti", 0.3691, 0.2751, 0.6785]]}, "structure_after_r2scan": {"lattice_angstrom": [[10.88, 0.0, 0.0], [0.0, 10.88, 0.0], [0.0, 0.0, 29.693]], "sites_fractional": [["Si", 0.9721, 0.9677, 0.4631], ["Si", 0.2744, 0.2602, 0.4541], ["Si", 0.9796, 0.4781, 0.4532], ["Si", 0.2721, 0.7678, 0.4575], ["Si", 0.4729, 0.9768, 0.4591], ["Si", 0.7655, 0.2752, 0.4582], ["Si", 0.4811, 0.4715, 0.463], ["Si", 0.7623, 0.7613, 0.4594], ["Si", 0.1248, 0.3685, 0.4117], ["Si", 0.3788, 0.1199, 0.4099], ["Si", 0.1232, 0.875, 0.4152], ["Si", 0.38, 0.6209, 0.4155], ["Si", 0.6239, 0.3789, 0.4127], ["Si", 0.8731, 0.1211, 0.4175], ["Si", 0.6221, 0.8726, 0.4151], ["Si", 0.8699, 0.6242, 0.412], ["Si", 0.9968, 0.2437, 0.3674], ["Si", 0.2457, 0.9982, 0.3665], ["Si", 0.0011, 0.7492, 0.3673], ["Si", 0.2506, 0.5014, 0.3676], ["Si", 0.5038, 0.2491, 0.366], ["Si", 0.7472, 0.9998, 0.3685], ["Si", 0.4999, 0.7472, 0.3675], ["Si", 0.7476, 0.5001, 0.3657], ["Si", 0.125, 0.125, 0.3206], ["Si", 0.375, 0.375, 0.3206], ["Si", 0.125, 0.625, 0.3206], ["Si", 0.375, 0.875, 0.3206], ["Si", 0.625, 0.125, 0.3206], ["Si", 0.875, 0.375, 0.3206], ["Si", 0.625, 0.625, 0.3206], ["Si", 0.875, 0.875, 0.3206], ["Si", 0.0, 0.0, 0.2748], ["Si", 0.25, 0.25, 0.2748], ["Si", 0.0, 0.5, 0.2748], ["Si", 0.25, 0.75, 0.2748], ["Si", 0.5, 0.0, 0.2748], ["Si", 0.75, 0.25, 0.2748], ["Si", 0.5, 0.5, 0.2748], ["Si", 0.75, 0.75, 0.2748], ["Si", 0.125, 0.375, 0.229], ["Si", 0.375, 0.125, 0.229], ["Si", 0.125, 0.875, 0.229], ["Si", 0.375, 0.625, 0.229], ["Si", 0.625, 0.375, 0.229], ["Si", 0.875, 0.125, 0.229], ["Si", 0.625, 0.875, 0.229], ["Si", 0.875, 0.625, 0.229], ["Si", 0.0, 0.25, 0.1832], ["Si", 0.25, 0.0, 0.1832], ["Si", 0.0, 0.75, 0.1832], ["Si", 0.25, 0.5, 0.1832], ["Si", 0.5, 0.25, 0.1832], ["Si", 0.75, 0.0, 0.1832], ["Si", 0.5, 0.75, 0.1832], ["Si", 0.75, 0.5, 0.1832], ["Si", 0.125, 0.125, 0.1374], ["Si", 0.375, 0.375, 0.1374], ["Si", 0.125, 0.625, 0.1374], ["Si", 0.375, 0.875, 0.1374], ["Si", 0.625, 0.125, 0.1374], ["Si", 0.875, 0.375, 0.1374], ["Si", 0.625, 0.625, 0.1374], ["Si", 0.875, 0.875, 0.1374], ["Si", 0.998, 0.0027, 0.094], ["Si", 0.2477, 0.2509, 0.0889], ["Si", 0.0027, 0.4987, 0.089], ["Si", 0.2502, 0.7493, 0.0885], ["Si", 0.4965, 0.0027, 0.0917], ["Si", 0.7467, 0.2547, 0.0901], ["Si", 0.4944, 0.5047, 0.0888], ["Si", 0.7593, 0.7438, 0.0952], ["Si", 0.126, 0.3786, 0.0391], ["Si", 0.3688, 0.1186, 0.0419], ["Si", 0.1122, 0.8742, 0.0477], ["Si", 0.3724, 0.6286, 0.0361], ["Si", 0.6193, 0.3791, 0.0425], ["Si", 0.8814, 0.1319, 0.0476], ["Si", 0.6404, 0.8786, 0.0554], ["Si", 0.8819, 0.6318, 0.0445], ["Si", 0.0109, 0.2338, 0.9955], ["Si", 0.2052, 0.0172, 0.001], ["Si", 0.9837, 0.7723, 0.9938], ["Si", 0.2683, 0.4718, 0.9865], ["Si", 0.4777, 0.2628, 0.998], ["Si", 0.7811, 0.9792, 0.0081], ["Si", 0.54, 0.7531, 0.0061], ["Si", 0.7293, 0.5352, 0.0028], ["Ti", 0.8832, 0.2593, 0.7224], ["O", 0.2336, 0.1795, 0.4984], ["O", 0.6985, 0.3825, 0.8857], ["N", 0.5281, 0.8594, 0.9625], ["Ti", 0.478, 0.7612, 0.6269], ["Sc", 0.3114, 0.0798, 0.8549], ["Sc", 0.6487, 0.7612, 0.9136], ["O", 0.421, 0.2417, 0.5585], ["O", 0.7963, 0.3061, 0.6705], ["Ti", 0.1254, 0.6255, 0.5468], ["N", 0.0121, 0.328, 0.7594], ["N", 0.7791, 0.5, 0.8008], ["N", 0.492, 0.6618, 0.5787], ["O", 0.0705, 0.7803, 0.5697], ["O", 0.5782, 0.5165, 0.7309], ["O", 0.8685, 0.8621, 0.4727], ["O", 0.1316, 0.2954, 0.5658], ["Sc", 0.5249, 0.2885, 0.8892], ["Ti", 0.5708, 0.1722, 0.54], ["Ti", 0.8536, 0.3895, 0.9124], ["N", 0.4571, 0.9165, 0.8219], ["O", 0.7729, 0.6296, 0.5982], ["O", 0.0491, 0.5619, 0.8108], ["O", 0.944, 0.0038, 0.6168], ["O", 0.026, 0.9169, 0.7416], ["O", 0.4918, 0.7151, 0.8836], ["O", 0.9462, 0.2761, 0.9477], ["O", 0.1124, 0.1265, 0.9833], ["O", 0.2439, 0.9744, 0.6994], ["Sc", 0.3589, 0.8436, 0.9263], ["O", 0.4846, 0.3036, 0.7254], ["O", 0.4775, 0.6044, 0.7998], ["O", 0.8753, 0.7095, 0.7722], ["O", 0.0069, 0.0853, 0.8009], ["Ti", 0.611, 0.9963, 0.8283], ["O", 0.0238, 0.5111, 0.5858], ["O", 0.9596, 0.12, 0.6971], ["O", 0.6235, 0.4474, 0.5952], ["O", 0.9421, 0.5087, 0.8805], ["O", 0.2091, 0.7021, 0.5006], ["Sc", 0.8227, 0.1602, 0.6273], ["O", 0.4579, 0.4597, 0.8913], ["N", 0.7462, 0.2285, 0.7564], ["N", 0.8149, 0.8406, 0.6943], ["O", 0.3593, 0.407, 0.6396], ["Ti", 0.7293, 0.7269, 0.6469], ["O", 0.4168, 0.0126, 0.9066], ["O", 0.2638, 0.5738, 0.8447], ["O", 0.7102, 0.0489, 0.9679], ["O", 0.6484, 0.7381, 0.7522], ["Ti", 0.944, 0.6982, 0.7136], ["O", 0.6384, 0.6496, 0.9806], ["O", 0.6919, 0.2346, 0.5042], ["O", 0.2011, 0.0204, 0.5798], ["Sc", 0.7263, 0.3083, 0.8191], ["O", 0.2666, 0.0713, 0.7874], ["N", 0.8301, 0.5865, 0.6925], ["N", 0.4538, 0.1216, 0.6709], ["O", 0.8807, 0.3703, 0.477], ["Ti", 0.6109, 0.1731, 0.722], ["O", 0.8565, 0.3058, 0.5872], ["O", 0.652, 0.1181, 0.5921], ["Ti", 0.6342, 0.6067, 0.5501], ["N", 0.2448, 0.808, 0.8716], ["Ti", 0.2106, 0.6066, 0.7834], ["Sc", 0.0789, 0.8897, 0.9005], ["Sc", 0.3884, 0.96, 0.7578], ["Sc", 0.4762, 0.6891, 0.7264], ["O", 0.2237, 0.9308, 0.9567], ["O", 0.3542, 0.2513, 0.8728], ["O", 0.5452, 0.3739, 0.8159], ["Sc", 0.2043, 0.7829, 0.7041], ["Ti", 0.2528, 0.1785, 0.5597], ["N", 0.2915, 0.477, 0.7536], ["Ti", 0.4644, 0.4414, 0.768], ["Ti", 0.3155, 0.0385, 0.6468], ["O", 0.8935, 0.2772, 0.8538], ["N", 0.6397, 0.8559, 0.6222], ["O", 0.0398, 0.7996, 0.6676], ["O", 0.6514, 0.9316, 0.8873], ["O", 0.3492, 0.7202, 0.6714], ["O", 0.1456, 0.0694, 0.882], ["N", 0.6963, 0.0572, 0.6827], ["Ti", 0.6712, 0.9041, 0.7319], ["Sc", 0.9289, 0.906, 0.8043], ["O", 0.2547, 0.543, 0.5716], ["O", 0.9825, 0.7717, 0.8492], ["Ti", 0.8777, 0.6278, 0.8313], ["Sc", 0.1731, 0.4214, 0.6159], ["Ti", 0.5691, 0.0143, 0.9357], ["O", 0.7456, 0.9384, 0.7913], ["O", 0.0838, 0.4179, 0.6728], ["Sc", 0.1094, 0.623, 0.894], ["O", 0.5617, 0.0548, 0.7617], ["N", 0.0458, 0.7371, 0.9436], ["Sc", 0.9756, 0.3765, 0.545], ["O", 0.3697, 0.3679, 0.4702], ["O", 0.3701, 0.8747, 0.4745], ["Ti", 0.1452, 0.3901, 0.7267], ["O", 0.583, 0.6636, 0.6658], ["O", 0.26, 0.1949, 0.6292], ["N", 0.3041, 0.7591, 0.768], ["N", 0.216, 0.4958, 0.9327], ["Ti", 0.0511, 0.9428, 0.5708], ["O", 0.5107, 0.8774, 0.7107], ["O", 0.0116, 0.0049, 0.5153], ["O", 0.5309, 0.2003, 0.9512], ["Ti", 0.012, 0.3945, 0.8238], ["Ti", 0.2849, 0.4212, 0.88], ["Ti", 0.5809, 0.0117, 0.6371], ["O", 0.2301, 0.2434, 0.7156], ["Sc", 0.5819, 0.5471, 0.8524], ["Ti", 0.9481, 0.9394, 0.6821], ["O", 0.6153, 0.1546, 0.8487], ["Ti", 0.0028, 0.1324, 0.8593], ["O", 0.1031, 0.6369, 0.7303], ["O", 0.3763, 0.3651, 0.9818], ["O", 0.7382, 0.6624, 0.8682], ["Ti", 0.3757, 0.7589, 0.834], ["Ti", 0.731, 0.5857, 0.7479], ["N", 0.5403, 0.4966, 0.5144], ["O", 0.8694, 0.874, 0.9842], ["Sc", 0.7829, 0.4534, 0.6259], ["O", 0.7068, 0.7034, 0.5051], ["O", 0.799, 0.4807, 0.9589], ["O", 0.5205, 0.0445, 0.5062], ["O", 0.9238, 0.9953, 0.8735], ["Sc", 0.1235, 0.0937, 0.7467], ["O", 0.0364, 0.5238, 0.5017], ["N", 0.1424, 0.3421, 0.8506], ["Sc", 0.4429, 0.467, 0.578], ["O", 0.4159, 0.9329, 0.6165], ["Ti", 0.3677, 0.2747, 0.6781]]}, "definitions": "The barrier for holes is the channel's valence edge less the insulator's, and that for electrons is the insulator's conduction edge less the channel's. By our own rule, the glass's valence edge passes over one filled level for every 20 anions, which in oxides usually puts it 0.2 to 0.7 eV under the highest, and with nitrogen can put it further. Its conduction edge passes over up to as many empty levels that are spread over fewer than ten atoms.", "run_times": ["r²SCAN and HSE06 on the channel's crystal in our DFT code (8 atoms): 26 s on 16 vCPUs (Intel Xeon).", "melt, quench and vibrations of the glass with PET-MAD, 6 runs (106 atoms): 2,267 to 3,290 s each on 4 vCPUs (AMD EPYC).", "r²SCAN relaxation of the glass in our DFT code, 6 runs (106 atoms): 126 to 557 s each on 16 vCPUs (AMD EPYC, Intel Xeon).", "levels of the glass in our DFT code, once with HSE06 and twice with dielectric-dependent PBE0, 6 runs (106 atoms): 236 to 696 s each on 16 vCPUs (AMD EPYC, Intel Xeon).", "melt and quench of the insulator on the channel with PET-MAD, 10 runs (221 atoms): 490 to 2,471 s each on 16 vCPUs (AMD EPYC, Intel Xeon).", "r²SCAN relaxation of the stack in our DFT code, 10 runs (221 atoms): 109 to 397 s each on 16 vCPUs (AMD EPYC, Intel Xeon)."]}